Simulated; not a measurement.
{"series": "Guests put into the same voids of amorphous Ta₃₉Al₁₄N₄₇, in which only the guest changes", "guest": "La", "host": "amorphous Ta₃₉Al₁₄N₄₇", "what": "One extra La atom, put in turn into each cell's roomiest void and the roomiest that lies 4.5 Å or more from that, and the lowest way that was found out of the place in which it comes to rest. That can be the site of a host atom, which it has pushed away. These are single hops, often uphill or with neighbours moving too, and not a path across the film.", "method": "Plane-wave PAW DFT in our DFT code, in neutral cells at the host's own lattice, with a Gaussian smearing of 0.1 eV and no vibrational terms. r²SCAN relaxed the atoms to about 0.025 eV/Å, and ran climbing-image elastic bands to 0.06, at the one k-point (¼, ¼, ¼) and without the program's default test that a top has only one unstable direction. Its energies are single points with a search for lower electronic states, on a shifted 2×2×2 mesh, with a smooth cutoff centred on 510 eV, and are extrapolated to no smearing. PBEsol and RPBE have the same structures, scaled to the host's volume in that functional, with no relaxation or search of their own, so a very low barrier can come out negative. They start from r²SCAN's state, or for a foreign guest from V to Ni afresh, with a moment on it.", "search": "The learned potential PET-MAD-S 1.6 let the guest fall, up to six times, to any lower state that it found within 2 Å or behind a barrier under 0.3 eV. It then pulled it in up to 16 directions until it rested in a well 2 Å or more away, and relaxed up to six of those paths. r²SCAN ran up to four of the lowest. From r²SCAN's start, another learned potential then made bands to up to 32 points around the guest, and r²SCAN ran up to three of the lowest. Where r²SCAN met a lower start, both searches proposed again from there, for up to six rounds in all. r²SCAN's lowest band from the last start that moves the guest 1.8 Å or more is given, with any that ends in a well preferred.", "definitions": "The solution energy is the cell's with the guest, less the host's and that of an atom of the guest's element. Where the host relaxed to a lower state once the guest was taken out, that state is the reference (host_settled_by_eV). The barrier is the path's top over its start, and the top over the element is the sum of those two. Any settling of the glass along the path counts in its top and end. An element's reference is its crystal, relaxed in each functional: double hexagonal close-packed La. A rate is (kT/h) exp(−barrier/kT), with that prefactor assumed, for a guest that is already at the start. It ignores the hop back, and so is no rate of diffusion. Neighbours lie within 0.45 Å of the sum of the two covalent radii. Charges and volumes are Bader's, and are null where the program warned of unstable basins at or beside the guest, and for Be, whose charges proved erratic. Moments are Hirshfeld's, and in a host that is otherwise no magnet a small one on the cell alone may be an artefact. atoms_near lists those within 3.6 Å of the guest, by their x, y and z from it in Å. band is at the one k-point, and gives each image's distance of the guest from its start in Å, and its energy in eV. Of the other bands, an unfinished one was usually stopped as too high, so its top is no saddle, and one to no well ends under 0.05 eV below its top. band's_warnings are the program's own codes. estimated_change_at_a_relaxed_volume_eV comes from the pressures and the bulk modulus, and isn't included in any value.", "lab_check": "This missed its check. It rests on three loose measurements of Cu's activation energy, with a mark of 25% on average. The last probably includes the energy of solution, and our mean top over the element is 58% under it. We found no value that we could use for amorphous Ta–N, Ta–Si–N, Ti–Si–N, W–N or a carbide. In 32 scored cases in metallic glasses the same barrier was on average 53% off, and too low in all. So these single hops' barriers and rates shouldn't be taken for those of long-range diffusion. No solution energy was checked.", "known_errors": "Sites differ, so in nitrides and carbides a case's mean solution energy has a standard error of about 0.24 eV (34% of its typical size), and its mean barrier one of 0.23 eV (18%). In other hosts those are 0.16 eV (26%) and 0.18 eV (16%). A missed path leaves a barrier too high, and a missed site leaves a solution energy too high and usually its barrier too low. A settling of the glass that no run exposed counts as binding, and leaves a solution energy too low. The later rounds of the search lowered the first round's top by over 0.1 eV in 161 of 791 voids. In 5% of hops the motion across the top is chiefly the host's, so the barrier of the guest's own step may differ. In 15 cases, a search twice as hard from another seed moved 90 solution energies by a mean of 0.24 eV (31% of their mean size): 22 down and 14 up by over 0.1 eV, and at worst by 2.0. It moved 88 barriers by a mean of 0.29 eV (22% of their mean size): 22 down and 24 up by over 0.1 eV, and at worst by 2.5. It moved those 15 cases' mean barriers by a mean of 0.16 eV (12% of their mean size). Going from the one k-point to the mesh moved 1309 barriers of voids and vacancies by a mean of 0.05 eV (5% of their mean size), and a 3×3×3 mesh then moved 16 voids' barriers by a mean of 0.02 eV (1% of their mean size). VASP's r²SCAN, on the same structures, differed from 23 barriers by a mean of 0.005 eV (0.5% of their mean size). The test of a top's order left 13 voids' barriers unchanged, 12 of them in metallic glasses. Three more, in trial cells of nitrides, gave no comparison, as the repeat found a lower start. No larger cell was tried.", "the_host": {"cells": "3 periodic cells with no surface, chosen from four or five for a low energy and no strong Bragg peak, though so small a cell can be partly ordered or demixed. Learned potentials quenched them from the melt (NEP89, under 1 GPa, at about 500 and 600 K/ps; PET-MAD-S 1.6 at about 200 K/ps), with springs to keep hot anions from pairing. The learned PET-MAD-S 1.6 annealed each briefly and kept whichever of 430 or more local disturbances, swaps of unlike atoms among them, lowered it, and r²SCAN relaxed it to about zero stress. Such a glass can still settle further, and a deposited film can be more porous, less pure or crystalline.", "atoms_in_a_cell": {"Al": 16, "N": 52, "Ta": 44}, "in_r²SCAN_without_spin": {"density_g_cm3": 11.05, "one_cell's_rough_bulk_modulus_GPa": 220, "states_at_the_Fermi_level_per_eV_and_atom": 0.23}}, "over_the_voids": {"solution_energy_eV": {"count": 6, "mean": {"PBEsol": 0.05, "RPBE": 0.43}, "r²SCAN's_range": [-0.92], "r²SCAN's_standard_error": 0.55, "methods'_agreement_beyond_0.05_eV": {"on_each_member's_sign": {"agree": 5, "disagree": 1}, "on_each_pair's_order": {"agree": 15, "disagree": 0}}}, "barrier_eV": {"count": 6, "mean": {"r²SCAN": 2.41, "PBEsol": 2.37, "RPBE": 2.12}, "r²SCAN's_range": [3.56], "r²SCAN's_standard_error": 0.35, "methods'_agreement_beyond_0.05_eV": {"on_each_member's_sign": {"agree": 6, "disagree": 0}, "on_each_pair's_order": {"agree": 14, "disagree": 1}}}, "top_over_the_element_eV": {"count": 6, "mean": {"r²SCAN": 2.77, "PBEsol": 2.42, "RPBE": 2.56}, "r²SCAN's_range": [1.72, 4.35], "r²SCAN's_standard_error": 0.43, "methods'_agreement_beyond_0.05_eV": {"on_each_member's_sign": {"agree": 6, "disagree": 0}, "on_each_pair's_order": {"agree": 13, "disagree": 1, "too_close_to_tell": 1}}}}, "voids": [{"cell": 1, "took_the_site_of_a_host_atom": "Ta", "barrier_eV": {"PBEsol": 1.37, "RPBE": 1.26}, "end_over_start_eV": {"PBEsol": 0.5, "RPBE": 0.7}, "log10_of_the_hop's_rate_per_s": {"100 °C": {"r²SCAN": -6.4, "PBEsol": -5.6, "RPBE": -4.2, "spread": 2.2}, "400 °C": {"r²SCAN": 2.5, "PBEsol": 2.9, "RPBE": 3.7, "spread": 1.2}}, "in_r²SCAN": {"start's_distance_from_the_void_Å": 2.5, "at_the_start": {"neighbours": {"Al": {"count": 6, "shortest_Å": 3.13, "mean_Å": 3.27}, "N": {"count": 7, "shortest_Å": 2.28, "mean_Å": 2.61}, "Ta": {"count": 5, "shortest_Å": 3.14, "mean_Å": 3.36}}, "charge_e": 1.78, "volume_Å³": 17.3, "moment_μB": 0.0}, "host_atoms_displaced_over_1_Å_at_the_start": {"Ta": 2}, "rise_in_the_cell's_pressure_on_insertion_GPa": 5.62, "estimated_change_at_a_relaxed_volume_eV": {"solution_energy": -0.58, "barrier": -0.13}, "at_the_top": {"neighbours": {"Al": {"count": 6, "shortest_Å": 2.98, "mean_Å": 3.17}, "N": {"count": 7, "shortest_Å": 2.24, "mean_Å": 2.6}, "Ta": {"count": 6, "shortest_Å": 3.11, "mean_Å": 3.67}}, "charge_e": 1.8, "volume_Å³": 18.0, "moment_μB": 0.0}, "moving_most_across_the_top": "Ta, 3.1 Å from the guest", "at_the_end": {"neighbours": {"Al": {"count": 4, "shortest_Å": 2.96, "mean_Å": 3.12}, "N": {"count": 7, "shortest_Å": 2.34, "mean_Å": 2.66}, "Ta": {"count": 8, "shortest_Å": 2.93, "mean_Å": 3.47}}, "charge_e": 1.6, "volume_Å³": 18.0, "moment_μB": 0.0}, "jump_Å": 2.46, "neighbours_left_behind": 9, "other_atoms_that_moved_over_1_Å": ["Ta 1.8", "N 1.4", "N 1.1", "Al 1.1", "Al 1.1"], "band": [[0.0, 0.0], [0.3, 0.41], [0.5, 0.88], [0.8, 0.93], [1.2, 1.43], [1.6, 1.32], [1.8, 0.69], [2.4, 0.57], [2.5, 0.78], [2.5, 0.71], [2.5, 0.56]], "other_bands'_tops_eV": ["1.60", "2.70 (unfinished)"], "moved_with_spin": false, "rise_in_the_cell's_pressure_from_start_to_top_GPa": 0.57}}, {"cell": 1, "solution_energy_eV": {"r²SCAN": 1.81, "RPBE": 1.6}, "barrier_eV": {"r²SCAN": 2.54, "PBEsol": 2.75, "RPBE": 2.24}, "top_over_the_element_eV": {"r²SCAN": 4.35, "PBEsol": 4.18, "RPBE": 3.84}, "end_over_start_eV": {"r²SCAN": 1.81, "PBEsol": 1.99, "RPBE": 1.74}, "log10_of_the_hop's_rate_per_s": {"100 °C": {"r²SCAN": -21.4, "PBEsol": -24.3, "RPBE": -17.4, "spread": 6.9}, "400 °C": {"r²SCAN": -5.8, "PBEsol": -7.4, "RPBE": -3.7, "spread": 3.7}}, "in_r²SCAN": {"start's_distance_from_the_void_Å": 2.3, "at_the_start": {"neighbours": {"Al": {"count": 6, "shortest_Å": 2.81, "mean_Å": 2.99}, "N": {"count": 6, "shortest_Å": 2.45, "mean_Å": 2.65}, "Ta": {"count": 6, "shortest_Å": 3.09, "mean_Å": 3.54}}, "charge_e": 1.52, "volume_Å³": 18.4, "moment_μB": 0.0, "atoms_near": "N -2.17 0.04 -1.13; N -0.75 2.19 0.86; N 0.72 -0.02 2.43; N -1.90 -0.82 1.69; Al -1.20 -1.07 -2.30; N -0.13 -2.40 -1.47; Al -0.35 -1.55 2.45; N -0.14 2.09 -2.08; Al 0.46 2.90 -0.52; Al -2.92 0.29 0.55; Al 2.49 -0.10 1.71; Ta 2.93 -0.30 -0.93; Ta 0.74 2.20 2.19; Al -1.86 1.50 -2.17; N 0.58 -3.02 1.82"}, "host_atoms_displaced_over_1_Å_at_the_start": {"Al": 3, "N": 4, "Ta": 1}, "rise_in_the_cell's_pressure_on_insertion_GPa": 5.53, "estimated_change_at_a_relaxed_volume_eV": {"solution_energy": -0.56, "barrier": -0.53}, "at_the_top": {"neighbours": {"Al": {"count": 6, "shortest_Å": 2.9, "mean_Å": 3.35}, "N": {"count": 5, "shortest_Å": 2.25, "mean_Å": 2.6}, "Ta": {"count": 6, "shortest_Å": 2.82, "mean_Å": 3.53}}, "charge_e": 1.6, "volume_Å³": 19.9, "moment_μB": 0.0, "atoms_near": "N -0.95 -1.89 0.77; N -0.41 2.41 -0.98; N -2.59 0.60 0.23; N 2.09 0.38 -1.65; N 2.00 -1.90 0.26; Ta 2.79 0.30 0.33; Al -2.62 -1.19 0.39; Al -2.17 1.90 -0.96; Ta 0.63 1.73 -2.54; N -1.96 0.82 -2.45; Al 0.46 3.28 0.38; Ta 0.68 -3.05 1.33; N 0.18 0.64 3.34; Al 1.99 0.50 2.84; Ta 1.55 -0.99 -3.05"}, "moving_most_across_the_top": "the guest", "at_the_end": {"neighbours": {"Al": {"count": 3, "shortest_Å": 2.89, "mean_Å": 3.07}, "N": {"count": 8, "shortest_Å": 2.32, "mean_Å": 2.78}, "Ta": {"count": 8, "shortest_Å": 2.95, "mean_Å": 3.39}}, "charge_e": 1.46, "volume_Å³": 19.1, "moment_μB": 0.0}, "jump_Å": 2.7, "neighbours_left_behind": 10, "other_atoms_that_moved_over_1_Å": ["Al 2.1", "Ta 1.7", "N 1.4"], "band": [[0.0, 0.0], [0.1, 0.95], [0.1, 0.49], [0.2, 1.37], [0.2, 1.62], [0.2, 1.48], [0.5, 1.99], [1.4, 2.53], [2.1, 2.24], [2.6, 1.84], [2.7, 1.72]], "other_bands'_tops_eV": ["2.60", "5.54 (unfinished)", "6.74 (unfinished)"], "moved_with_spin": false, "rise_in_the_cell's_pressure_from_start_to_top_GPa": 2.14}}, {"cell": 2, "doubts": ["Some of these results are doubtful; see the notes after them."], "solution_energy_eV": {"r²SCAN": -0.92, "PBEsol": -1.34, "RPBE": -0.73}, "barrier_eV": {"r²SCAN": 3.56, "PBEsol": 3.34, "RPBE": 3.13}, "top_over_the_element_eV": {"r²SCAN": 2.64, "PBEsol": 2.0, "RPBE": 2.41}, "end_over_start_eV": {"r²SCAN": 2.52, "PBEsol": 2.23, "RPBE": 2.05}, "log10_of_the_hop's_rate_per_s": {"100 °C": {"r²SCAN": -35.2, "PBEsol": -32.2, "RPBE": -29.4, "spread": 5.8}, "400 °C": {"r²SCAN": -13.5, "PBEsol": -11.9, "RPBE": -10.3, "spread": 3.2}}, "in_r²SCAN": {"start's_distance_from_the_void_Å": 0.9, "at_the_start": {"neighbours": {"Al": {"count": 2, "shortest_Å": 3.33, "mean_Å": 3.33}, "N": {"count": 6, "shortest_Å": 2.45, "mean_Å": 2.73}, "Ta": {"count": 11, "shortest_Å": 3.11, "mean_Å": 3.57}}, "charge_e": null, "moment_μB": 0.0, "atoms_near": "N -1.20 -1.65 -1.35; N 2.21 0.28 1.29; N 0.55 -2.22 1.54; N -0.91 -0.17 2.63; N -2.12 1.95 0.03; N 0.14 2.76 -1.01; Ta -2.68 0.29 1.54; Ta 2.48 -1.88 0.83; Al -0.73 3.18 0.67; Al -1.59 2.38 -1.71; Ta -2.54 -2.17 0.00; Ta 3.04 1.29 -0.54; Ta 1.11 1.61 -2.80; Ta 1.23 -0.73 3.10; Ta -1.73 -0.54 -2.96; N 1.76 -3.05 -0.76"}, "host_atoms_displaced_over_1_Å_at_the_start": {"Al": 1, "N": 2, "Ta": 1}, "rise_in_the_cell's_pressure_on_insertion_GPa": 1.87, "estimated_change_at_a_relaxed_volume_eV": {"solution_energy": -0.04, "barrier": -0.1}, "at_the_top": {"neighbours": {"Al": {"count": 3, "shortest_Å": 3.06, "mean_Å": 3.37}, "N": {"count": 6, "shortest_Å": 2.55, "mean_Å": 2.75}, "Ta": {"count": 9, "shortest_Å": 3.0, "mean_Å": 3.49}}, "charge_e": 1.59, "volume_Å³": 20.4, "moment_μB": 0.0}, "moving_most_across_the_top": "Al, 4.6 Å from the guest", "at_the_end": {"neighbours": {"Al": {"count": 4, "shortest_Å": 2.96, "mean_Å": 3.1}, "N": {"count": 7, "shortest_Å": 2.25, "mean_Å": 2.6}, "Ta": {"count": 7, "shortest_Å": 3.23, "mean_Å": 3.53}}, "charge_e": 1.82, "volume_Å³": 18.0, "moment_μB": 0.0}, "jump_Å": 3.63, "neighbours_left_behind": 13, "other_atoms_that_moved_over_1_Å": ["Al 4.2"], "band": [[0.0, 0.0], [0.3, 1.35], [0.4, 3.25], [0.5, 3.54], [0.4, 2.6], [0.4, 1.82], [0.4, 0.89], [1.1, 1.24], [2.0, 2.33], [2.9, 3.06], [3.6, 2.45]], "band's_warnings": ["neb_end_point"], "other_bands'_tops_eV": ["3.45 (to no well)"], "moved_with_spin": false, "rise_in_the_cell's_pressure_from_start_to_top_GPa": 1.22}, "notes_on_the_results": {"doubts": ["The motion across the top is chiefly that of other atoms, so the barrier of the hopping atom's own step may differ."]}}, {"cell": 2, "solution_energy_eV": {"r²SCAN": 0.2, "PBEsol": -0.08, "RPBE": 0.38}, "barrier_eV": {"r²SCAN": 1.52, "PBEsol": 1.3, "RPBE": 1.16}, "top_over_the_element_eV": {"r²SCAN": 1.72, "PBEsol": 1.23, "RPBE": 1.54}, "end_over_start_eV": {"r²SCAN": 1.13, "PBEsol": 0.93, "RPBE": 0.87}, "log10_of_the_hop's_rate_per_s": {"100 °C": {"r²SCAN": -7.7, "PBEsol": -4.7, "RPBE": -2.8, "spread": 4.9}, "400 °C": {"r²SCAN": 1.7, "PBEsol": 3.4, "RPBE": 4.5, "spread": 2.8}}, "in_r²SCAN": {"start's_distance_from_the_void_Å": 0.6, "at_the_start": {"neighbours": {"Al": {"count": 3, "shortest_Å": 2.99, "mean_Å": 3.04}, "N": {"count": 9, "shortest_Å": 2.43, "mean_Å": 2.73}, "Ta": {"count": 8, "shortest_Å": 3.0, "mean_Å": 3.51}}, "charge_e": null, "moment_μB": 0.0, "atoms_near": "N -1.10 1.65 -1.42; N 0.68 1.76 1.60; N -2.19 -1.05 -0.49; N 2.42 -0.44 0.53; N -0.69 -1.09 2.48; N 0.13 -2.78 0.29; N 1.40 0.62 -2.43; Al -1.11 -2.48 -1.25; Ta 2.61 1.16 -0.92; Al -2.80 0.78 -0.92; N -0.37 -1.42 -2.68; Al 1.90 -2.30 0.82; N -2.78 0.94 1.06; Ta -2.55 -0.95 1.62; Ta -0.55 0.65 -3.09; Ta -0.43 1.07 3.10; Ta 2.63 1.00 2.03"}, "host_atoms_displaced_over_1_Å_at_the_start": {"Ta": 1}, "rise_in_the_cell's_pressure_on_insertion_GPa": 1.71, "estimated_change_at_a_relaxed_volume_eV": {"solution_energy": -0.03, "barrier": -0.19}, "at_the_top": {"neighbours": {"Al": {"count": 2, "shortest_Å": 2.7, "mean_Å": 2.78}, "N": {"count": 6, "shortest_Å": 2.35, "mean_Å": 2.61}, "Ta": {"count": 7, "shortest_Å": 3.04, "mean_Å": 3.3}}, "charge_e": 1.52, "volume_Å³": 18.9, "moment_μB": 0.0, "atoms_near": "N -1.62 -0.06 -1.70; N 0.42 2.02 -1.30; N 1.34 0.96 1.88; N 1.93 -1.45 0.90; N -0.80 -1.56 1.94; Al 0.89 -0.83 2.41; Al -2.68 -0.95 -0.30; Ta 1.11 2.79 0.45; Ta 2.39 -1.66 -1.21; N 0.62 -2.58 -1.74; Ta 2.47 1.30 -1.66; Ta 0.01 -0.82 -3.16; Ta -1.61 2.01 -2.01; Ta 3.22 0.46 1.00"}, "moving_most_across_the_top": "Ta, 3.0 Å from the guest", "at_the_end": {"neighbours": {"Al": {"count": 3, "shortest_Å": 2.68, "mean_Å": 3.01}, "N": {"count": 6, "shortest_Å": 2.33, "mean_Å": 2.57}, "Ta": {"count": 7, "shortest_Å": 2.98, "mean_Å": 3.24}}, "charge_e": 1.44, "volume_Å³": 18.2, "moment_μB": 0.0}, "jump_Å": 2.29, "neighbours_left_behind": 12, "other_atoms_that_moved_over_1_Å": ["Ta 1.1"], "band": [[0.0, 0.0], [0.1, 0.24], [0.2, 0.64], [0.3, 0.55], [0.3, 0.62], [0.3, 0.53], [0.4, 0.57], [0.8, 1.02], [1.7, 1.27], [2.1, 1.53], [2.3, 1.18]], "other_bands'_tops_eV": ["1.74", "2.21 (unfinished)"], "proposed_paths_that_gave_no_band": 1, "moved_with_spin": false, "rise_in_the_cell's_pressure_from_start_to_top_GPa": 2.08}}, {"cell": 3, "solution_energy_eV": {"r²SCAN": -0.52, "PBEsol": -0.61, "RPBE": -0.3}, "barrier_eV": {"r²SCAN": 2.3, "PBEsol": 2.44, "RPBE": 2.08}, "top_over_the_element_eV": {"r²SCAN": 1.78, "PBEsol": 1.84, "RPBE": 1.78}, "end_over_start_eV": {"r²SCAN": 0.48, "PBEsol": 1.14}, "log10_of_the_hop's_rate_per_s": {"100 °C": {"r²SCAN": -18.2, "PBEsol": -20.1, "RPBE": -15.2, "spread": 4.9}, "400 °C": {"r²SCAN": -4.1, "PBEsol": -5.2, "RPBE": -2.4, "spread": 2.8}}, "in_r²SCAN": {"start's_distance_from_the_void_Å": 0.5, "at_the_start": {"neighbours": {"Al": {"count": 2, "shortest_Å": 3.25, "mean_Å": 3.38}, "N": {"count": 9, "shortest_Å": 2.52, "mean_Å": 2.77}, "Ta": {"count": 10, "shortest_Å": 2.98, "mean_Å": 3.39}}, "charge_e": 1.59, "volume_Å³": 18.2, "moment_μB": 0.0}, "host_atoms_displaced_over_1_Å_at_the_start": {"N": 5}, "rise_in_the_cell's_pressure_on_insertion_GPa": 2.32, "estimated_change_at_a_relaxed_volume_eV": {"solution_energy": -0.1, "barrier": -0.14}, "at_the_top": {"neighbours": {"Al": {"count": 2, "shortest_Å": 3.18, "mean_Å": 3.33}, "N": {"count": 8, "shortest_Å": 2.3, "mean_Å": 2.78}, "Ta": {"count": 9, "shortest_Å": 3.01, "mean_Å": 3.42}}, "charge_e": 1.67, "volume_Å³": 18.9, "moment_μB": 0.0}, "moving_most_across_the_top": "Ta, 3.8 Å from the guest", "at_the_end": {"neighbours": {"Al": {"count": 2, "shortest_Å": 3.08, "mean_Å": 3.23}, "N": {"count": 5, "shortest_Å": 2.31, "mean_Å": 2.53}, "Ta": {"count": 13, "shortest_Å": 3.29, "mean_Å": 3.62}}, "charge_e": 1.64, "volume_Å³": 19.3, "moment_μB": 0.0}, "jump_Å": 2.77, "neighbours_left_behind": 12, "other_atoms_that_moved_over_1_Å": ["Ta 2.8", "Al 2.1", "N 1.8", "N 1.3", "N 1.3", "Ta 1.2", "Al 1.2", "Al 1.2"], "band": [[0.0, 0.0], [0.5, 0.32], [1.1, 2.22], [1.8, 2.08], [2.1, 2.01], [2.4, 1.35], [2.3, 1.74], [2.6, 1.38], [2.7, 0.95], [2.9, 0.32], [2.8, 0.25]], "other_bands'_tops_eV": ["3.40 (unfinished)"], "moved_with_spin": false, "rise_in_the_cell's_pressure_from_start_to_top_GPa": 1.26}}, {"cell": 3, "solution_energy_eV": {"r²SCAN": -0.66, "PBEsol": -1.17, "RPBE": -0.35}, "barrier_eV": {"r²SCAN": 3.1, "PBEsol": 2.99, "RPBE": 2.85}, "top_over_the_element_eV": {"r²SCAN": 2.44, "PBEsol": 1.82, "RPBE": 2.5}, "end_over_start_eV": {"r²SCAN": 2.66, "PBEsol": 2.57, "RPBE": 2.46}, "log10_of_the_hop's_rate_per_s": {"100 °C": {"r²SCAN": -29.0, "PBEsol": -27.5, "RPBE": -25.6, "spread": 3.4}, "400 °C": {"r²SCAN": -10.1, "PBEsol": -9.2, "RPBE": -8.2, "spread": 1.9}}, "in_r²SCAN": {"start's_distance_from_the_void_Å": 0.9, "at_the_start": {"neighbours": {"Al": {"count": 4, "shortest_Å": 2.89, "mean_Å": 3.16}, "N": {"count": 7, "shortest_Å": 2.43, "mean_Å": 2.68}, "Ta": {"count": 11, "shortest_Å": 3.05, "mean_Å": 3.56}}, "charge_e": null, "moment_μB": 0.0}, "host_atoms_displaced_over_1_Å_at_the_start": {}, "rise_in_the_cell's_pressure_on_insertion_GPa": 1.04, "estimated_change_at_a_relaxed_volume_eV": {"solution_energy": -0.02, "barrier": -0.06}, "at_the_top": {"neighbours": {"Al": {"count": 5, "shortest_Å": 3.17, "mean_Å": 3.45}, "N": {"count": 3, "shortest_Å": 2.51, "mean_Å": 2.68}, "Ta": {"count": 10, "shortest_Å": 2.86, "mean_Å": 3.47}}, "charge_e": null, "moment_μB": 0.0, "cell's_moment_μB": 0.4, "atoms_near": "N 0.38 0.25 2.47; N -1.75 1.95 -0.62; N -2.01 -0.95 -1.78; Ta 0.96 1.30 -2.35; Ta -1.38 -1.13 2.31; Al 2.29 -2.19 -0.12; Al -0.64 -0.95 -3.06; N -3.04 -0.41 1.26; Ta -2.50 -2.20 -0.11; Ta 2.40 0.91 2.20; Al 0.38 -3.14 -1.28; Ta -2.56 0.90 -2.16; N 0.90 3.21 -1.24; Ta 2.09 -1.33 -2.55; Ta 3.55 0.30 -0.37"}, "moving_most_across_the_top": "Al, 3.2 Å from the guest", "at_the_end": {"neighbours": {"Al": {"count": 3, "shortest_Å": 3.22, "mean_Å": 3.33}, "N": {"count": 3, "shortest_Å": 2.49, "mean_Å": 2.75}, "Ta": {"count": 11, "shortest_Å": 2.85, "mean_Å": 3.52}}, "charge_e": null, "moment_μB": 0.0}, "jump_Å": 2.37, "neighbours_left_behind": 12, "other_atoms_that_moved_over_1_Å": ["Al 2.7", "Al 2.4", "Al 1.8", "Al 1.7"], "band": [[0.0, 0.0], [0.1, 0.15], [0.2, 0.62], [0.2, 1.33], [0.4, 2.61], [1.3, 2.58], [1.3, 2.57], [1.6, 2.69], [2.0, 2.87], [2.3, 3.16], [2.4, 2.71]], "moved_with_spin": false, "rise_in_the_cell's_pressure_from_start_to_top_GPa": 1.01}}], "run_times": ["a search for paths on the learned potential PET-MAD-S 1.6 (113 atoms): 4,886 s on 16 vCPUs (AMD EPYC).", "r²SCAN relaxations and elastic bands in our DFT code, for a guest in a void, 9 runs (113 atoms): 49 to 124 s each on one H100.", "searches for saddles and their ends with a learned potential, and not DFT, 6 runs (113 atoms): 5 to 113 s each on one shared H100.", "searches for lower electronic states, and single points in r²SCAN, PBEsol and RPBE, in our DFT code, 6 runs (113 atoms): 112 to 141 s each on one H100.", "r²SCAN relaxation of an element's crystal in our DFT code (4 atoms): 338 s on 8 vCPUs (AMD EPYC).", "PBEsol relaxation of an element's crystal in our DFT code (4 atoms): 19 s on 8 vCPUs (AMD EPYC).", "RPBE relaxation of an element's crystal in our DFT code (4 atoms): 20 s on 8 vCPUs (AMD EPYC).", "searches for lower electronic states, and single points in r²SCAN, PBEsol and RPBE, in our DFT code, 3 runs (112 atoms): 40 to 44 s each on one H200."]}